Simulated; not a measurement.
{"title": "Selective deposition: a molecule's loss from a full layer of SiMe₃(NMe₂) [(dimethylamino)trimethylsilane] on amorphous Ta₂O₅ with 4.7 OH per nm², by H₂O [water]", "notation": "A star marks what is bound to the surface. Where an atom or a bond is called the face's, it may be the layer's.", "scope": "Only a few sorts of loss were searched, and “the by-product” is whatever leaves the layer. No other isomer of what leaves was searched.", "series": [{"series": "Selective deposition: a molecule's loss from a layer of SiMe₃(NMe₂) [(dimethylamino)trimethylsilane] on each surface, by H₂O [water]", "what_changes": "the surface"}, {"series": "Selective deposition: a molecule's loss from a layer of each inhibitor on amorphous Ta₂O₅ with 4.7 OH per nm², by H₂O [water]", "what_changes": "the inhibitor"}, {"series": "Selective deposition: a molecule's loss from a layer of SiMe₃(NMe₂) [(dimethylamino)trimethylsilane] on amorphous Ta₂O₅ with 4.7 OH per nm², by each co-reactant", "what_changes": "the co-reactant"}], "method": {"slab": "The slab was cut from a glass that the learned potential PET-MAD-S 1.6 quenched from the melt, and that r²SCAN+rVV10 relaxed to zero stress. Its lower part is held, and carries three split water molecules. That potential placed the water, and annealed the slab, and r²SCAN+rVV10 then chose among several forms. It carries a layer of SiC₃H₉ from SiMe₃(NMe₂), held by Si–O bonds, in place of some of the face's H (SiMe₃(NMe₂) + H* → SiC₃H₉* + C₂H₇N), with 5 in the cell, or 3.9 per nm². Learned potentials proposed that packing, and it's full by our own criterion. For each sort of loss up to three molecules were tried, from the half that the potential finds better held (or the nearest pairs, for a disulfide), and the easiest is given. A weaker one may go sooner, and the last ones later. For this record DFT relaxed all but the 49 held atoms of the slab's 162 (Ta₂₄Si₅C₁₅H₅₂O₆₆), in a periodic cell of 11.13 by 11.42 Å at 92° (1.27 nm²) that is 32.5 Å high.", "dft": "Plane-wave PAW DFT, with a cutoff of 540 eV (around which the plane waves fade out), the Γ point alone, Gaussian smearing of 0.01 eV and a dipole correction. Each gas is one molecule in a box, at the same cutoff. Structures were converged on r²SCAN+rVV10's own forces, to 0.03 eV/Å unless a doubt says otherwise, by our optimiser, in which a learned potential only chooses the next point. Each energy is then a single point with a search for lower electronic states, magnetic ones included. The values in HSE06-D3(BJ), optB88-vdW, rev-vdW-DF2 and ωB97M-V are such single points on r²SCAN+rVV10's structures, and not those methods' own minima or saddles.", "search_for_poses": "The bound state is the lowest unreacted one that the searches for reactions met, so only places near the reacting sites were tried.", "search_for_reactions": "The sorts of reaction were chosen by rule, from the molecule's groups and the face's sites. Each was searched with the potential PET-MAD (PET-MAD-S 1.6, learned from r²SCAN without spin), with D3(BJ) added, from many docked starts at a few sites of each kind, by climbing from half-made bonds and by driving them. DFT followed the likeliest paths of the likeliest sorts, going by their tops and by how firmly their products are held. A product is its own path's, and a lower one may lie at another site. A saddle has a negative curvature in DFT, and was followed down on both sides. No barrier was searched for between the gas, the bound state and a path's own start. A lower path, or another reaction altogether, may exist.", "warnings": "The optimiser's points go through the program's interface for dynamics, which can warn of a trajectory's energy whenever the search jumps to an unrelated structure. A real change of electronic state at a given structure shows against its single point, and is then listed as a doubt.", "states": "All of these are r²SCAN+rVV10's, unless a key names another method. An atom's number is its place in the cell, and a bonded neighbour is any atom within about 1.3 times the sum of the covalent radii, which at a saddle can be a mere contact. Energies count from the surface before the step, with any arriving gas far away. An imaginary wavenumber is from DFT's curvature along a direction that the optimiser's model gave, so its size is a lower limit. A slab's gap and edges are those of the whole thin slab at its k-points, surface states and underside included, so they aren't the material's own. Where a molecule has no bound empty level, its LUMO is a state of its box. The dipole is the whole cell's, and is positive where its positive end is on top. Lists of vibrations hold the other atoms still, and so can give a smaller imaginary one. Positions are those of the molecule and the atoms that hold it, with the vacuum along +z."}, "known_errors": ["This method's transition states missed our check against measurements: r²SCAN+rVV10 put 18 of 19, mostly of small molecules on silicon and metals, lower against the gas than experiments do, and was off by 0.38 eV on average (76% of their mean size, or 3.7 decades in a rate at 250 °C), and rev-vdW-DF2 by 0.30 eV (59%). A second check judged r²SCAN+rVV10's mean errors by pass marks that we fixed beforehand. Its measurements are mostly of small molecules, and its desorptions mostly of weakly bound ones, near 200 K. The 55 free-energy barriers to desorption from metals were 22% off, mostly too high, which passes, but is no better than guessing one value for all (rev-vdW-DF2 was 30% off, mostly too low, and misses). Without Au and Ag r²SCAN+rVV10's error is 32%, which would miss. The 31 on bare oxides and graphite were 18% off, which passes (rev-vdW-DF2 was 29% off, and misses). The 20 prefactors of desorption were 1.5 decades off, mostly too high, which only just passes, but is no better than guessing one value for all. The 16 free-energy barriers to a first reaction on metals were 26% off, mostly too low, which misses (rev-vdW-DF2 was 26% off, mostly too low, and misses). The 14 free-energy barriers to a layer's decomposition on metals were 51% off, mostly too high, which misses, and is no better than guessing one value for all (rev-vdW-DF2 was 50% off, and misses). The worst was four times too high, in a perfect layer that left its fragments no free site, and 3 more layers gave no value. The 10 chances that a precursor reacts at a collision were 4.2 decades off, too high in 8, which misses, and is no better than guessing one value for all (rev-vdW-DF2 was 4.0 decades off, too high in 8, and misses). About half of those references are our estimates from the dose that saturates a face, whereas the calculation is for its best site. The 12 chances that H₂ or CH₄ reacts at a collision with a metal were 1.6 decades off, too high in 12, which passes (rev-vdW-DF2 was 1.0 decades off, too high in 10, and passes). The 43 full layers' densities were 27% off, which misses. On metals the outcome was right for 42 of 43 molecules that react on heating, and 18 of 27 that leave whole, which misses. Another 5 of its slowest cases hadn't ended. No rate was checked for a precursor of Mo, Ru or Hf, on a native oxide, or for any precursor on a layer.", "Outside the rates, energies are electronic ones, extrapolated to no smearing, with no zero-point, thermal or entropy terms and no spin–orbit coupling. They hold for this slab and coverage, and the slab's size wasn't varied for this case.", "The layer is one small, perfect patch, and its neighbours' rearranging adds noise to every energy. A molecule beside a gap, a step or an earlier loss may go much sooner. One that has made further bonds to the face or to its neighbours, which this layer leaves out, may go much later.", "These are calculated steps on ideal slabs, and no forecast of whether or where a film grows, even where the methods agree. A rule that we built on such steps called 22 of 50 published cases of selective deposition rightly (44%), where always saying “no selectivity” gets 25.", "The Ta₂O₅ slab isn't in its lowest form. The values here count from the slab as it was prepared, unless they say otherwise."], "doubts": ["This is one patch of 1.3 nm² of one glass, whose sites differ from each other and from other patches'.", "Some of these results are doubtful; see the notes after them."], "binding": {"value": {"quantity": "adsorption energy, which is negative where it binds. With its sign turned it's the barrier to desorption, if none lies in the way of adsorption", "eV": {"r²SCAN+rVV10": -0.79, "HSE06-D3(BJ)": -0.66, "optB88-vdW": -0.74, "rev-vdW-DF2": -0.66, "ωB97M-V": -0.76}, "agreement": "The slab's 5 methods with dispersion agree on the sign, and span 0.13 eV, or 16% of r²SCAN+rVV10's value."}, "held_by": "1 bond between its O and the face's Ta and 1 hydrogen bond between its H and the face's O", "shortest_distances_Å": {"its O to the face's Ta": 2.26, "its H to the face's O": 2.22}, "states": {"the surface alone": {"bonded_neighbours_Å": {"Ta72": "O82 1.88, O66 1.89, O68 1.89, O56 1.90, O63 2.06"}, "bader_charges_e": {"Ta72": 2.99}, "gap_eV": {"r²SCAN+rVV10": 3.76, "HSE06-D3(BJ)": 4.76}, "band_edges_from_the_vacuum_eV": {"r²SCAN+rVV10": {"highest_filled": -6.35, "lowest_empty": -2.59}, "HSE06-D3(BJ)": {"highest_filled": -7.01, "lowest_empty": -2.25}}, "dipole_e_Å": 0.59}, "the free molecule": {"bonded_neighbours_Å": {"O163": "H164 0.96, H165 0.96", "H164": "O163 0.96"}, "bader_charges_e": {"O163": -1.13, "H164": 0.57}, "homo_lumo_gap_eV": {"r²SCAN+rVV10": 7.22, "HSE06-D3(BJ)": 7.97}}, "the bound molecule": {"bonded_neighbours_Å": {"Ta72": "O66 1.91, O68 1.91, O82 1.91, O56 1.94, O63 2.07, O163 2.26", "O163": "H164 0.97, H165 0.98, Ta72 2.26", "H164": "O163 0.97"}, "bader_charges_e": {"Ta72": 3.04, "O163": -1.21, "H164": 0.61, "sum over the atoms from the gas": 0.04}, "gap_eV": {"r²SCAN+rVV10": 3.72, "HSE06-D3(BJ)": 4.78}, "dipole_e_Å": 0.66}}, "vibrations": {"method": "r²SCAN+rVV10, harmonic, with imaginary wavenumbers written as negative", "moving_atoms": "H2O", "zero_point_energy_less_the_reactants_eV": 0.11, "wavenumbers_per_cm": [3757, 3572, 1609, 660, 512, 339, 330, 220, 191]}, "positions_Å": "O56 9.35 3.16 14.74; O63 8.32 5.76 15.22; O66 6.42 4.20 15.15; O68 7.46 2.09 16.31; Ta72 8.08 3.87 16.02; O82 7.71 4.46 17.80; O163 10.13 4.41 16.81; H164 10.20 5.05 17.52; H165 10.88 4.58 16.21"}, "reactions": [{"sort": "the group's replacement by the co-reactant", "equation": "C₃H₉OSi* + H₂O → C₃H₁₀OSi + OH*", "reacting_bonds": {"where_the_path's_search_began": "at a Ta atom bonded to five O, for the second molecule that was tried", "bonds_to_form": ["H164–O82", "O163–Ta72"], "bonds_to_break": ["O163–H164"], "bonds_free_to_break_or_stay": ["O82–Ta72"]}, "outcome": "One saddle was found on the path.", "values": [{"quantity": "barrier, from the bound molecule to the highest saddle", "eV": {"r²SCAN+rVV10": 0.95, "HSE06-D3(BJ)": 0.94, "optB88-vdW": 0.87, "rev-vdW-DF2": 0.84, "ωB97M-V": 1.04}, "agreement": "The slab's 5 methods with dispersion span 0.20 eV, or 21% of r²SCAN+rVV10's value."}, {"quantity": "energy of the highest saddle, from the reactants apart", "eV": {"r²SCAN+rVV10": 0.16, "HSE06-D3(BJ)": 0.27, "optB88-vdW": 0.13, "rev-vdW-DF2": 0.17, "ωB97M-V": 0.28}, "agreement": "The slab's 5 methods with dispersion agree on the sign, and span 0.15 eV, or 94% of r²SCAN+rVV10's value."}, {"quantity": "reaction energy with all the products on the surface, from the reactants apart", "eV": {"r²SCAN+rVV10": -0.4, "HSE06-D3(BJ)": -0.27, "optB88-vdW": -0.39, "rev-vdW-DF2": -0.31, "ωB97M-V": -0.37}, "agreement": "The slab's 5 methods with dispersion agree on the sign, and span 0.13 eV, or 32% of r²SCAN+rVV10's value."}, {"quantity": "reaction energy with the by-product in the gas, from the reactants apart", "eV": {"r²SCAN+rVV10": 0.66, "HSE06-D3(BJ)": 0.76, "optB88-vdW": 0.78, "rev-vdW-DF2": 0.55, "ωB97M-V": 0.8}, "agreement": "The slab's 5 methods with dispersion agree on the sign, and span 0.25 eV, or 38% of r²SCAN+rVV10's value."}, {"quantity": "desorption energy of the by-product, which includes the surface's relaxation afterwards, with no barrier searched for", "eV": {"r²SCAN+rVV10": 1.05, "HSE06-D3(BJ)": 1.03, "optB88-vdW": 1.17, "rev-vdW-DF2": 0.86, "ωB97M-V": 1.17}, "agreement": "The slab's 5 methods with dispersion agree on the sign, and span 0.31 eV, or 30% of r²SCAN+rVV10's value."}], "states": [{"state": "the path's start", "is": "a minimum", "energy_eV": -0.79, "lengths_Å": {"H164–O82": 2.57, "O163–Ta72": 2.26, "O163–H164": 0.97, "O82–Ta72": 1.91}, "bonded_neighbours_Å": {"Ta72": "O66 1.91, O68 1.91, O82 1.91, O56 1.94, O63 2.07, O163 2.26", "O82": "Si111 1.66, Ta72 1.91", "O163": "H164 0.97, H165 0.98, Ta72 2.26", "H164": "O163 0.97"}, "bader_charges_e": {"Ta72": 3.04, "O82": -1.45, "O163": -1.21, "H164": 0.61, "sum over the atoms from the gas": 0.04}, "gap_eV": {"r²SCAN+rVV10": 3.72, "HSE06-D3(BJ)": 4.78}, "dipole_e_Å": 0.66}, {"state": "the saddle", "is": "a saddle", "energy_eV": 0.16, "lengths_Å": {"H164–O82": 1.13, "O163–Ta72": 2.08, "O163–H164": 1.29, "O82–Ta72": 2.16}, "angles_deg": {"O163–H164–O82": 141, "Ta72–O82–H164": 76, "H164–O163–Ta72": 77, "O82–Ta72–O163": 65}, "imaginary_wavenumber_per_cm": 541, "bonded_neighbours_Å": {"Ta72": "O56 1.87, O68 1.90, O66 1.92, O163 2.08, O63 2.09, O82 2.16, H164 2.19", "O82": "H164 1.13, Si111 1.69, Ta72 2.16", "O163": "H165 0.97, Ta72 2.08", "H164": "O82 1.13, Ta72 2.19"}, "bader_charges_e": {"Ta72": 3.03, "O82": -1.49, "O163": -1.24, "H164": 0.63}, "gap_eV": {"r²SCAN+rVV10": 3.7, "HSE06-D3(BJ)": 4.74}, "dipole_e_Å": 0.63}, {"state": "the path's end", "is": "a minimum", "energy_eV": -0.4, "lengths_Å": {"H164–O82": 0.98, "O163–Ta72": 1.92, "O163–H164": 3.48, "O82–Ta72": 2.24}, "bonded_neighbours_Å": {"Ta72": "O56 1.87, O68 1.92, O163 1.92, O66 1.98, O63 2.07, O82 2.24", "O82": "H164 0.98, Si111 1.72, Ta72 2.24", "O163": "H165 0.97, Ta72 1.92", "H164": "O82 0.98"}, "bader_charges_e": {"Ta72": 3.04, "O82": -1.44, "O163": -1.2, "H164": 0.62}, "gap_eV": {"r²SCAN+rVV10": 3.71, "HSE06-D3(BJ)": 4.82}, "dipole_e_Å": 0.72}, {"state": "the surface after the step", "is": "a minimum", "lengths_Å": {"O163–Ta72": 1.9}, "bonded_neighbours_Å": {"Ta72": "O56 1.87, O68 1.88, O163 1.90, O66 1.92, O63 2.06", "O163": "H165 0.96, Ta72 1.90"}, "bader_charges_e": {"Ta72": 2.99, "O163": -1.2}, "gap_eV": {"r²SCAN+rVV10": 3.71, "HSE06-D3(BJ)": 4.75}, "band_edges_from_the_vacuum_eV": {"r²SCAN+rVV10": {"highest_filled": -6.4, "lowest_empty": -2.7}, "HSE06-D3(BJ)": {"highest_filled": -7.11, "lowest_empty": -2.36}}, "dipole_e_Å": 0.53}, {"state": "the leaving gas", "is": "a molecule of SiC₃H₁₀O", "lengths_Å": {"H164–O82": 0.96}, "bonded_neighbours_Å": {"O82": "H164 0.96, Si111 1.66", "H164": "O82 0.96"}, "bader_charges_e": {"O82": -1.43, "H164": 0.58}, "homo_lumo_gap_eV": {"r²SCAN+rVV10": 6.58, "HSE06-D3(BJ)": 6.96}}], "vibrations_at_its_top": {"method": "r²SCAN+rVV10, harmonic, with imaginary wavenumbers written as negative", "moving_atoms": "C3H11O3SiTa", "zero_point_energy_less_the_reactants_eV": -0.02, "wavenumbers_per_cm": [3721, 3142, 3134, 3109, 3098, 3094, 3089, 3022, 3015, 3010, 1846, 1460, 1451, 1447, 1442, 1437, 1434, 1280, 1273, 1272, 1219, 903, 879, 860, 854, 791, 779, 762, 752, 713, 698, 687, 672, 611, 586, 490, 424, 372, 319, 291, 289, 275, 233, 225, 222, 208, 195, 182, 176, 140, 128, 116, 110, 95, 72, 67, -543]}, "positions_Å": {"the saddle": "O56 9.28 3.11 14.67; O63 8.34 5.74 15.21; O66 6.44 4.20 15.19; O68 7.47 2.09 16.44; Ta72 8.14 3.80 15.98; O82 7.85 4.59 17.97; Si111 7.47 5.76 19.13; C112 6.40 5.08 20.49; H113 6.87 4.21 20.95; H114 6.32 5.86 21.26; H115 5.39 4.81 20.20; C116 9.12 6.19 19.87; H117 9.04 7.02 20.57; H118 9.84 6.47 19.10; H119 9.54 5.33 20.41; C120 6.73 7.23 18.27; H121 7.35 7.51 17.41; H122 6.68 8.08 18.96; H123 5.72 7.04 17.90; O163 9.90 4.31 16.98; H164 8.97 4.66 17.81; H165 10.53 4.92 16.58", "the surface after the step": "O56 9.42 3.19 14.75; O63 8.31 5.71 15.18; O66 6.30 4.26 15.17; O68 7.37 2.07 16.24; Ta72 8.03 3.78 15.85; O163 8.52 4.28 17.62; H165 8.90 5.12 17.85"}}, {"sort": "the group's removal with the co-reactant", "equation": "C₃H₉Si* + H₂O → C₃H₁₀OSi + H*", "reacting_bonds": {"where_the_path's_search_began": "with its hydrogen going to an O atom bonded to one Si and one Ta, for the second molecule that was tried", "bonds_to_form": ["Si111–O163", "H164–O82"], "bonds_to_break": ["O163–H164", "Si111–O82"]}, "outcome": "One saddle was found on the path.", "doubts": ["Some of these results are doubtful; see the notes after them."], "values": [{"quantity": "barrier, from the bound molecule to the highest saddle", "eV": {"r²SCAN+rVV10": 1.82, "HSE06-D3(BJ)": 1.77, "optB88-vdW": 1.78, "rev-vdW-DF2": 1.71, "ωB97M-V": 1.86}, "agreement": "The slab's 5 methods with dispersion span 0.15 eV, or 8% of r²SCAN+rVV10's value."}, {"quantity": "energy of the highest saddle, from the reactants apart", "eV": {"r²SCAN+rVV10": 1.03, "HSE06-D3(BJ)": 1.11, "optB88-vdW": 1.04, "rev-vdW-DF2": 1.05, "ωB97M-V": 1.1}, "agreement": "The slab's 5 methods with dispersion agree on the sign, and span 0.08 eV, or 8% of r²SCAN+rVV10's value."}, {"quantity": "reaction energy with all the products on the surface, from the reactants apart", "eV": {"r²SCAN+rVV10": -0.29, "HSE06-D3(BJ)": -0.26, "optB88-vdW": -0.28, "rev-vdW-DF2": -0.27, "ωB97M-V": -0.19}, "agreement": "The slab's 5 methods with dispersion agree on the sign, and span 0.10 eV, or 34% of r²SCAN+rVV10's value."}, {"quantity": "reaction energy with the by-product in the gas, from the reactants apart", "eV": {"r²SCAN+rVV10": 0.67, "HSE06-D3(BJ)": 0.77, "optB88-vdW": 0.79, "rev-vdW-DF2": 0.55, "ωB97M-V": 0.81}, "agreement": "The slab's 5 methods with dispersion agree on the sign, and span 0.26 eV, or 39% of r²SCAN+rVV10's value."}, {"quantity": "desorption energy of the by-product, which includes the surface's relaxation afterwards, with no barrier searched for", "eV": {"r²SCAN+rVV10": 0.96, "HSE06-D3(BJ)": 1.03, "optB88-vdW": 1.07, "rev-vdW-DF2": 0.82, "ωB97M-V": 1.0}, "agreement": "The slab's 5 methods with dispersion agree on the sign, and span 0.25 eV, or 26% of r²SCAN+rVV10's value."}], "states": [{"state": "the saddle", "is": "a saddle", "energy_eV": 1.03, "lengths_Å": {"Si111–O163": 1.83, "H164–O82": 1.94, "O163–H164": 0.97, "Si111–O82": 2.2}, "angles_deg": {"H164–O163–Si111": 115, "O82–Si111–O163": 70, "O163–H164–O82": 101, "Si111–O82–H164": 71}, "imaginary_wavenumber_per_cm": 142, "bonded_neighbours_Å": {"O82": "Ta72 1.81, Si111 2.20", "Si111": "O163 1.83, O82 2.20, C120 1.86, C112 1.86, C116 1.90", "O163": "H164 0.97, H165 0.98, Si111 1.83", "H164": "O163 0.97"}, "bader_charges_e": {"O82": -1.21, "Si111": 3.02, "O163": -1.35, "H164": 0.66}, "gap_eV": {"r²SCAN+rVV10": 3.74, "HSE06-D3(BJ)": 4.81}, "dipole_e_Å": 0.69}, {"state": "the path's end", "is": "a minimum", "energy_eV": -0.29, "lengths_Å": {"Si111–O163": 1.68, "H164–O82": 1.0, "O163–H164": 1.56, "Si111–O82": 3.48}, "bonded_neighbours_Å": {"O82": "H164 1.00, Ta72 1.85", "Si111": "O163 1.68, C112 1.85, C116 1.86, C120 1.88", "O163": "H165 0.96, Si111 1.68", "H164": "O82 1.00"}, "bader_charges_e": {"O82": -1.24, "Si111": 3.04, "O163": -1.43, "H164": 0.67}, "gap_eV": {"r²SCAN+rVV10": 3.73, "HSE06-D3(BJ)": 4.77}, "dipole_e_Å": 0.68}, {"state": "the surface after the step", "is": "a minimum", "lengths_Å": {"H164–O82": 0.96}, "bonded_neighbours_Å": {"O82": "H164 0.96, Ta72 1.90", "H164": "O82 0.96"}, "bader_charges_e": {"O82": -1.2, "H164": 0.61}, "gap_eV": {"r²SCAN+rVV10": 3.71, "HSE06-D3(BJ)": 4.74}, "band_edges_from_the_vacuum_eV": {"r²SCAN+rVV10": {"highest_filled": -6.43, "lowest_empty": -2.72}, "HSE06-D3(BJ)": {"highest_filled": -7.12, "lowest_empty": -2.38}}, "dipole_e_Å": 0.51}], "notes_on_the_results": {"doubts": ["The path's start lies 0.67 eV above the adsorbed complex. No path up to it was converged, so a higher saddle may lie there."]}}], "rates": {"about": "Rates are by transition-state theory, from each named method's energies on r²SCAN+rVV10's structures, with a value for each temperature. The spread is the range of the methods' logarithms. rev-vdW-DF2 and optB88-vdW are close kin, so their agreement shows little. Gases are ideal, with their translation, rigid rotation, symmetry number and spin. Calculated vibrations are r²SCAN+rVV10's harmonic ones, of the whole molecule and of the surface's light atoms that it engages. A small imaginary one counts as real, and any under 50 cm⁻¹ is raised to that. Estimated vibrations come from a rule of ours, which turns a gas's rigid motions into soft vibrations and is fitted to calculated ones, so their prefactors are only typical ones. On 919 calculated states, most of them outside that fit, it misses the free energy's thermal part by 12% on average (about 13-fold in a rate at 280 °C), and by far more with bulky ligands, so it's shifted to match a like calculated state where there is one. Every site is taken to cover 0.2 nm², to match the calculated one, to ignore its neighbours and to trap each molecule that strikes it while it's empty. Desorption follows from that by detailed balance. “At once” marks a constant over kT/h, about 10¹³ s⁻¹, where this theory fails and no spread is given. A reaction's rate is how fast an unreacted site is converted for good, if that were its only reaction. A layer's group that leaves as a molecule counts as lost only once it's in the gas. The rate includes the wait for a molecule, so it can't exceed the collisions, and methods that all reach that limit may still differ on the barrier. Tunnelling, other conformers and a weakly bound molecule's free gliding are left out, so the spread isn't the whole error. These are single steps on an ideal face, and not rates of growth.", "celsius": [150, 250, 350, 450], "gas_pressure_Pa": 10, "log10_collisions_with_a_site_per_second": [4.8, 4.7, 4.7, 4.7], "the_whole_molecule": {"vibrations": "calculated", "entropy_of_adsorption_J_per_mol_K_at_250_C_and_1_bar": -152, "desorption": {"log10_prefactor_per_second_at_250_C": 16.4, "arrhenius_activation_energy_eV_at_250_C": {"r²SCAN+rVV10": 0.67, "rev-vdW-DF2": 0.55, "optB88-vdW": 0.63, "HSE06-D3(BJ)": 0.55, "ωB97M-V": 0.65}, "log10_rate_constant_per_second": {"r²SCAN+rVV10": [8.4, 9.9, 11.0, 11.7], "rev-vdW-DF2": [9.9, 11.1, 12.0, 12.6], "optB88-vdW": [9.0, 10.4, 11.4, 12.0], "HSE06-D3(BJ)": [9.9, 11.2, 12.0, 12.6], "ωB97M-V": [8.7, 10.2, 11.2, 11.9], "spread": [1.5, 1.3, 1.0, 0.9]}}, "log10_share_of_sites_taken_if_it_did_not_react": {"r²SCAN+rVV10": [-3.6, -5.2, -6.3, -7.0], "rev-vdW-DF2": [-5.1, -6.4, -7.3, -7.9], "optB88-vdW": [-4.2, -5.7, -6.7, -7.4], "HSE06-D3(BJ)": [-5.1, -6.4, -7.3, -7.9], "ωB97M-V": [-3.9, -5.5, -6.5, -7.2], "spread": [1.5, 1.2, 1.0, 0.9]}}, "reactions": [{"equation": "C₃H₉OSi* + H₂O → C₃H₁₀OSi + OH*", "vibrations": "calculated", "over_its_transition_state_from_the_bound_molecule": {"log10_prefactor_per_second_at_250_C": 13.3, "arrhenius_activation_energy_eV_at_250_C": {"r²SCAN+rVV10": 0.83, "rev-vdW-DF2": 0.72, "optB88-vdW": 0.75, "HSE06-D3(BJ)": 0.82, "ωB97M-V": 0.93}, "log10_rate_constant_per_second": {"r²SCAN+rVV10": [3.5, 5.4, 6.6, 7.6], "rev-vdW-DF2": [4.8, 6.4, 7.5, 8.3], "optB88-vdW": [4.4, 6.1, 7.2, 8.1], "HSE06-D3(BJ)": [3.6, 5.4, 6.7, 7.6], "ωB97M-V": [2.3, 4.4, 5.8, 6.9], "spread": [2.5, 2.0, 1.7, 1.4]}}, "log10_reverse_rate_constant_per_second": {"r²SCAN+rVV10": [7.4, 8.5, 9.2, 9.7], "rev-vdW-DF2": [8.2, 9.1, 9.7, 10.2], "optB88-vdW": [7.8, 8.8, 9.5, 10.0], "HSE06-D3(BJ)": [7.5, 8.5, 9.3, 9.8], "ωB97M-V": [6.3, 7.5, 8.4, 9.0], "spread": [1.9, 1.6, 1.3, 1.2]}, "desorption_of_its_by_product": {"log10_prefactor_per_second_at_250_C": 19.6, "arrhenius_activation_energy_eV_at_250_C": {"r²SCAN+rVV10": 0.93, "rev-vdW-DF2": 0.74, "optB88-vdW": 1.04, "HSE06-D3(BJ)": 0.91, "ωB97M-V": 1.04}, "log10_rate_constant_per_second": {"r²SCAN+rVV10": [8.5, 10.6, 12.1, 13.1], "rev-vdW-DF2": [10.8, 12.5, "at once", "at once"], "optB88-vdW": [7.2, 9.6, 11.2, 12.3], "HSE06-D3(BJ)": [8.7, 10.8, 12.2, "at once"], "ωB97M-V": [7.2, 9.6, 11.2, 12.3], "spread": [3.6, 2.9, null, null]}}, "log10_chance_that_a_colliding_molecule_reacts_before_it_leaves": {"r²SCAN+rVV10": [-5.0, -4.6, -4.3, -4.1], "rev-vdW-DF2": [-5.1, -4.7, -4.5, -4.2], "optB88-vdW": [-5.4, -4.4, -4.2, -4.0], "HSE06-D3(BJ)": [-6.3, -5.7, -5.3, -5.0], "ωB97M-V": [-6.4, -5.8, -5.3, -5.0], "spread": [1.4, 1.4, 1.1, 1.0]}, "log10_rate_per_site_per_second_if_it_were_the_only_reaction": {"r²SCAN+rVV10": [-0.2, 0.1, 0.3, 0.5], "rev-vdW-DF2": [-0.3, 0.0, 0.2, 0.4], "optB88-vdW": [-0.6, 0.3, 0.5, 0.7], "HSE06-D3(BJ)": [-1.6, -1.0, -0.6, -0.3], "ωB97M-V": [-1.7, -1.1, -0.6, -0.3], "spread": [1.5, 1.4, 1.1, 1.0]}}, {"equation": "C₃H₉Si* + H₂O → C₃H₁₀OSi + H*", "vibrations": "calculated and estimated", "over_its_transition_state_from_the_bound_molecule": {"log10_prefactor_per_second_at_250_C": 13.3, "log10_rate_constant_per_second": {"r²SCAN+rVV10": [-7.6, -3.6, -0.9, 1.1], "rev-vdW-DF2": [-6.3, -2.6, 0.0, 1.8], "optB88-vdW": [-7.1, -3.2, -0.6, 1.4], "HSE06-D3(BJ)": [-7.0, -3.1, -0.4, 1.5], "ωB97M-V": [-8.1, -4.0, -1.2, 0.8], "spread": [1.8, 1.4, 1.2, 1.0]}}, "log10_rate_per_site_per_second_if_it_were_the_only_reaction": {"r²SCAN+rVV10": [-11.2, -8.8, -7.2, -6.0], "rev-vdW-DF2": [-11.4, -9.0, -7.3, -6.1], "optB88-vdW": [-11.3, -8.9, -7.2, -6.0], "HSE06-D3(BJ)": [-12.1, -9.5, -7.8, -6.5], "ωB97M-V": [-12.0, -9.4, -7.7, -6.4], "spread": [0.9, 0.7, 0.6, 0.5]}}]}, "notes_on_the_results": {"doubts": ["The layer is crowded, in that its weakest molecule gains 0.4 eV less than a lone one in r²SCAN+rVV10. Any one molecule's loss can relieve that, so a fast loss may only thin the layer."]}, "run_times": ["r²SCAN+rVV10 relaxation, with the learned potential PET-MAD choosing the steps, 9 runs (150 to 165 atoms): 95 to 205 s each on 16 vCPUs (AMD EPYC, Intel Xeon).", "r²SCAN+rVV10 single point, with a search for lower electronic states, 15 runs (150 to 165 atoms): 156 to 271 s each on 16 vCPUs (AMD EPYC, Intel Xeon).", "r²SCAN+rVV10 relaxation of a molecule in the DFT code, with the learned potential PET-MAD choosing the steps, 3 runs (3 to 15 atoms): 14 to 28 s each on 8 vCPUs (AMD EPYC).", "r²SCAN+rVV10 single point of a molecule in the DFT code, with a search for lower electronic states, 3 runs (3 to 15 atoms): 15 to 36 s each on 8 vCPUs (AMD EPYC).", "search for the step's paths with the learned potential PET-MAD and D3(BJ), 2 runs (165 atoms): 7,304 to 8,216 s each on 32 vCPUs (AMD EPYC).", "r²SCAN+rVV10 search for saddles and their ends in the DFT code, with the learned potential PET-MAD choosing the steps, 2 runs (165 atoms): 1,387 to 2,020 s each on 16 vCPUs (AMD EPYC).", "anneals by molecular dynamics, and relaxations with a learned potential, and not DFT, 2 runs (150 atoms): 15 to 60 s each on one shared H100.", "rev-vdW-DF2 single point of a molecule in the DFT code, with a search for lower electronic states, 3 runs (3 to 15 atoms): 9 to 18 s each on 8 vCPUs (AMD EPYC).", "optB88-vdW single point of a molecule in the DFT code, with a search for lower electronic states, 3 runs (3 to 15 atoms): 16 to 54 s each on 8 vCPUs (AMD EPYC, Intel Xeon).", "HSE06-D3(BJ) single point of a molecule in the DFT code, with a search for lower electronic states, 3 runs (3 to 15 atoms): 10 to 73 s each on 8 vCPUs (AMD EPYC, Intel Xeon).", "ωB97M-V single point of a molecule in the DFT code, with a search for lower electronic states, 3 runs (3 to 15 atoms): 44 to 163 s each on 8 vCPUs (AMD EPYC, Intel Xeon).", "rev-vdW-DF2 single point, with a search for lower electronic states (162 atoms): 108 s on 16 vCPUs (AMD EPYC).", "optB88-vdW single point, with a search for lower electronic states (162 atoms): 103 s on 16 vCPUs (AMD EPYC).", "HSE06-D3(BJ) single point, with a search for lower electronic states (162 atoms): 24 s on one H200.", "ωB97M-V single point, with a search for lower electronic states (162 atoms): 63 s on one H200.", "rev-vdW-DF2 single points on 4 structures in the DFT code, with a search for lower electronic states, 2 runs (165 atoms): 357 to 503 s each on 16 vCPUs (AMD EPYC, Intel Xeon).", "optB88-vdW single points on 4 structures in the DFT code, with a search for lower electronic states, 2 runs (165 atoms): 245 to 358 s each on 16 vCPUs (AMD EPYC).", "HSE06-D3(BJ) single points on 4 structures in the DFT code, with a search for lower electronic states, 2 runs (165 atoms): 71 to 73 s each on one H200.", "ωB97M-V single points on 4 structures in the DFT code, with a search for lower electronic states, 2 runs (165 atoms): 221 to 225 s each on one H200.", "r²SCAN+rVV10 force constants by finite differences in the DFT code, 9 runs (150 to 165 atoms): 278 to 1,819 s each on 16 vCPUs (AMD EPYC, Intel Xeon).", "r²SCAN+rVV10 force constants by finite differences in the DFT code, 2 runs (3 to 15 atoms): 57 to 591 s each on 8 vCPUs (AMD EPYC, Intel Xeon)."]}